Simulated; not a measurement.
{"film": "PtSi", "face": "PtSi(011)", "precursor": "Pt(MeCp)(CH3)3", "co_reactants": ["SiH2I2"], "abbreviations": {"MeCpH": "1-methylcyclopentadiene, C6H8", "MeCp": "methylcyclopentadienyl, C6H7"}, "about": "A calculated cycle of thermal atomic layer deposition (ALD), in growth on one face of the film itself, so it says nothing of nucleation on another material. Its values are calculated, and use a measurement only where they say so. The precursor and the process may never have been tried, and volatility wasn't calculated. * marks an adsorbed species, (g) a gas and (s) a solid. Formulas show which atoms are joined, and no multiple bonds.", "caveat": "In rev-vdW-DF2's tests of this slab with Cl, CO and an adatom, a finer k-mesh than the energies' moved an energy of adsorption by up to 0.02 eV (1.4%), and more held layers by 0.11 eV (9.7%), where the percentages are of those energies' mean size.", "series": ["Thermal ALD on PtSi(011) with SiH2I2, in which the metal's precursor changes", "Thermal ALD on PtSi(011) from Pt(MeCp)(CH3)3, in which the co-reactant changes", "Thermal ALD from Pt(MeCp)(CH3)3 and SiH2I2, in which the film or its face changes"], "conditions": "Pt(MeCp)(CH3)3 at 10 Pa for 2 s, then SiH2I2 at 100 Pa for 10 s, each followed by 5 s in vacuum.", "method": {"slab": "The slab was cut from the crystal at rev-vdW-DF2's lattice (a = 5.657, b = 3.626, c = 5.967 Å), and is 8.2 Å thick, with its lowest 50% of atoms held and Si outermost. In rev-vdW-DF2 it had the lowest surface energy of 37 endings of 9 low-index faces that aren't polar, each in its smallest cell, at chemical potentials midway between those of the film's equilibria with its two neighbouring solids.", "dft": "Plane-wave PAW DFT in our DFT code. Each adsorbed fragment and each step was calculated alone on a slab about 11 to 14 Å wide. Learned potentials proposed poses and paths, and rev-vdW-DF2 gave the structures and the adsorbates' harmonic vibrations. r²SCAN+rVV10, optB88-vdW and RPBE are single points on those. optB88-vdW is close kin to rev-vdW-DF2, so their agreement shows little. RPBE has no dispersion, and can leave a molecule unbound on those structures, which acts as a false barrier to its landing, so its kinetics means little for bulky precursors.", "network": "The steps were listed by rule: the loss of each ligand, the scissions of small fragments, chosen transfers of H and of ligands, and the ways to volatile products. A step outside that list may be faster. A metal complex or silane that any of our cycles doses is taken only in the pose in which it lands, even where a step makes it on the face. Some have a form that is lower by 0.2 to about 2 eV, so such a step can be far too slow. A larger ligand breaks down only by the one or two routes that a rough search with the learned potential PET-MAD found easiest, and takes H in one order. That choice matters: for one Ru precursor, adding other cycles' carbon fragments cut the growth 7 to 600 times, and the precursor's own deposition thousands of times.", "rates": "Harmonic transition-state theory, on the adsorbates' own modes less a saddle's lowest, with those under 50 cm⁻¹ raised to that, and ideal gases with their full entropy. There's no tunnelling, and equivalent paths count once. Diffusion and a molecule's landing in its adsorbed state are assumed to have no barrier. An atom joins or leaves a solid, with no barrier, as a bare adatom. On a flat face a lone one usually lies well above the solid, so the last ligand may leave more easily at a real step or island. A metal atom can also do so with one of the face's O, as at a kink, and in a further run with one halogen. Either can give etching, which may or may not be real. Where DFT's layers of a compound film's own elements, or of Al or Zn, gather into islands, atoms also pass straight between those and the solids, which can speed etching as well as growth, though a step's values are a lone adatom's. Other atoms first have to leave theirs.", "simulation": "Our own mean-field rate equations, with 15 sites a nm² and nothing fitted to measurements, ran from the clean face for up to 100 cycles. Residues can go on building up for thousands, so even a growth that isn't marked as still changing may later fall, or stop. By-products never return, one with a metal, Si or B but no C or H leaves no faster than its vapour pressure in that functional allows (where it isn't also a reactant, and the calculated solids and 100 Pa of O2 can make it up; RPBE's is often many powers of ten above the others', and can give false etching), and the face keeps its structure. In a cycle, residues stay on top and block the face, and a solid that their chemical potentials favour is only noted. The precursor was also run by itself, on the steps that all its cycles on this face share, and once more with its metal's carbides, nitrides, oxides and phosphides free to grow and one atomic layer of the film within reach. Any carbon of its own can also become graphite, with no barrier, in a third such run, and in no other. In those three its own O, and its N except on a nitride, are crowded as its other fragments are. No other solid has a surface of its own, so the model can miss the growth of an oxide that ends a real window. The cycles ended sooner only where they repeated exactly, or were very slow to integrate. Any others are marked as still changing if their deposit varied by over 5% plus 0.005 atoms a nm² in the last 30, unless they swing. A swing's mean can depend on the time steps. The metal and each calculated compound of the film's two elements can grow, with no barrier to nucleation or to mixing, though a bare metal atom reaches a compound only through its pure solid, and one atomic layer of the earlier film can react in each cycle, or in the whole of a reactant's run by itself. Many windows rest on that depth. Pt2Si3 is left out, as it's unstable to PtSi and Si at 300 °C in all four functionals. Si or B that nothing takes up stays adsorbed, so its dose limits itself by assumption. Bare foreign adatoms that are under 1e-20 a site name no solid, unless the face also holds islands of them, or bare carbon chains.", "crowding": "A fragment's binding weakens as in DFT's layers of it, or of one with the same two or more atoms other than H, and steeply beyond the densest, which a small cell can make too sharp for a large ligand. Any other, and NH3, is raised by the layer's spreading pressure times its van der Waals footprint, and if it's volatile by at most its binding. Any attraction in DFT's layers is left out, unless single atoms gather into islands. A gas with a calculated vapour pressure counts as volatile above 1e-4 Pa, a sharp switch that can itself start or stop the growth. Only this cycle's own layers lend their curves, so another cycle on this face may crowd the same fragment differently. A molecule that may lie on top of the layer takes almost no room, so one that evaporates slowly can pile up past a layer. A metal complex's saddle is raised as its reactants are, and any other by the mean of its two sides. There are no hydrogen bonds between unlike species, so NH3 and H2O are hindered too much. In 5678 of our rev-vdW-DF2 calculations of a fragment or a saddle in a layer of another, made after this rule was chosen, the mean rise was 0.52 eV, and 0.80 eV by this rule, whose mean error was 0.50 eV (77% of the rises' mean size). 40% of those layers were of O, CO, Cl or F, and 75% on pure metals. A full layer can jam, since a step's products need their whole size in it, which can give a false lack of growth. Growth can be very sensitive to those sizes: making one residue 7% smaller cut one cycle's a hundredfold, and giving fragments that differ only in H their own sizes, in place of one, moved some onsets by over 200 K, in several functionals alike. The model also assumes that H crowds only H, that bare metal atoms crowd only each other, that a co-reactant's own O, N, halogen, Si, B, Al or Zn species crowd only each other (but for O beside a halide or oxide precursor), and that all the rest crowd each other. In DFT's layers those groups do crowd each other. The assumption stands in for a real layer's defects and for reactions on top of it, so the groups' amounts can add up to more than a real face holds. One further run has a single group. Where a layer was calculated in two cells, and its lone fragment binds more strongly in the wider one than in the narrower, that gain is left out, as is any smaller repulsion."}, "checks_against_measurements": ["This model missed our pass mark against published processes (70% of each outcome right, and temperatures within 50 K, better than guessing their median and 75% in order). So did an earlier version, whose cases guided its changes. It ran at its own doses, on flat faces, and is fitted to no case, but wasn't built blind to any. Growth counted, self-limited or not, at any temperature that the paper tried, unless one foreign solid stayed favoured. The figures are rev-vdW-DF2's. Its new cases are too few for a pass. Of 6 processes that grew the metal, it grew it in 3, but all of those are just old cases with one more dose. In 6 that grew an oxide or a nitride, it grew no metal, but nothing else either. For 7 precursors, its temperatures of decomposition were a mean 219 K from the published ones (42% of the absolute temperature; +162 K with its sign), or 120 K (23%; +40 K) if their carbon can become graphite, against 85 K for guessing their median. Many of the published ones are only upper bounds, and one is disputed. On the old cases, which are no test of the changes, it grew the metal in 19 of the 24 that did (RPBE in 4, and rev-vdW-DF2 in 2 if every adsorbate crowds every other), and wrongly in 3 of the 11 that didn't. It was off by 78 K (16%; +58 K) in 18 lowest reported temperatures of growth, against 47 K for guessing, and by 267 K (50%; +255 K) in 8 of decomposition, or 126 K (24%; +37 K) with graphite, against 86 K. Temperatures outside 50 to 650 °C count as those ends, and without graphite 9 of the 15 precursors didn't decompose below 650 °C. Most of the processes that grew the metal burn the ligands of Ru, Rh or Ir, and none confirms the model's growth from a chloride, or of a silicide or an aluminide.", "Against the tabulated enthalpies of 26 whole reactions of 12 precursors (halides, carbonyls and RuO₄), for each molecule of precursor, the mean absolute error was 1.57 eV (47% of the mean size) in rev-vdW-DF2, 1.59 (47%) in r²SCAN+rVV10, 1.94 (57%) in optB88-vdW and 1.76 (52%) in RPBE. Every one was too far uphill in every method, so the methods' spread doesn't show this error. VASP repeated three of them in all but RPBE, and was a further 0.05 to 0.36 eV uphill (2% to 13% of the error). In rev-vdW-DF2, 93 differences between them of over 0.3 eV (5.1 on average) were 15% off, and 95% had the right sign. So rev-vdW-DF2 missed our pass mark (0.5 eV and 15%). For 3 that burn two precursors' ligands, the mean absolute error was 5.53 eV (8.9% of the mean size) in rev-vdW-DF2, 4.46 (7.1%) in r²SCAN+rVV10, 5.67 (9.1%) in optB88-vdW and 4.88 (7.8%) in RPBE. So rev-vdW-DF2 missed our pass mark (the same).", "Against 15 barriers of small molecules on Ru, Rh, Ir and NiAl, derived from measurements (three are those of functionals that match molecular beams, one of them RPBE), the mean absolute error was 0.41 eV (46% of the mean size) in rev-vdW-DF2, 0.50 (55%) in r²SCAN+rVV10, 0.35 (39%) in optB88-vdW and 0.16 (18%) in RPBE. On average rev-vdW-DF2 put the 7 from the gas 0.56 eV (77%) too low, the 5 splittings on the surface 0.29 eV (31%) too low and the 3 recombinations 0.28 eV (22%) too high. In rev-vdW-DF2, 29 differences between them of over 0.2 eV (0.87 on average) were 58% off, and 86% had the right sign. So rev-vdW-DF2 missed our pass mark (0.2 eV and 25%, with differences under 50% off and 85% right in sign). RPBE met it. Trends between faces are barely tested. No measured case had a halogen, a precursor or a large ligand, or was on Mo or a silicide.", "Against 9 binding energies of H, O and small molecules on Ru, Rh and Ir, derived from measurements, the mean absolute error was 0.33 eV (29% of the mean size) in rev-vdW-DF2, 0.49 (43%) in r²SCAN+rVV10, 0.33 (29%) in optB88-vdW and 0.29 (25%) in RPBE. In rev-vdW-DF2, all of them were too strong. RPBE's error is mostly that of NH₃ and two alkanes, which it binds too weakly or not at all. In rev-vdW-DF2, 7 differences between them of over 0.2 eV (0.61 on average) were 25% off, and 100% had the right sign. So rev-vdW-DF2 missed our pass mark (0.2 eV and 25%, with differences under 50% off and 85% right in sign). Trends between faces are barely tested. No measured case had a halogen, a precursor or a large ligand, or was on Mo or a compound."], "this_network": {"fragments": 90, "steps": {"with a saddle": 123, "with no saddle on their lowest proposed path": 3, "with an estimated top": 4, "dropped, since a fragment of theirs falls apart by itself": 1, "left out for want of a value": 1}, "layers": 12, "left_out": ["SiI* + H* → HI* + Si*"]}, "how_steps_are_given": "All are for the bare face, and count from reactants that lie apart, so crowding changes them. A rate is the constant times each reactant's coverage, and a landing's is for one site at its dose's pressure. The bonds and the prefactor are rev-vdW-DF2's, and the prefactor goes with the electronic barrier at 300 °C. The lists of fastest steps rank only scissions, chosen transfers and desorption, and not additions or most other reverse steps, which may be faster.", "cycle": {"simulation": "rev-vdW-DF2's at 400 °C", "outcome": "no growth of PtSi, with solid C favoured", "route": "A closed route for one unit of film, which doesn't run at any useful rate. It's pieced together from the commonest steps in any of that simulation's cycles, with a preference for taking up a co-reactant and for ordinary by-products.", "net": {"reaction": "Pt(MeCp)(CH3)3(g) + SiH2I2(g) → PtSi(s) + cyclo[C(CH2)CHCHCHCH](g) + 3/2 C2H4(g) + 2 H2(g) + 2 HI(g)", "electronic energy, and free energy at 200, 300 and 400 °C with each gas at 1 bar, in eV": {"rev-vdW-DF2": [1.42, -1.84, -2.39, -2.95], "r²SCAN+rVV10": [1.82, -1.43, -1.99, -2.55], "optB88-vdW": [1.51, -1.75, -2.31, -2.86], "RPBE": [1.27, -1.98, -2.54, -3.1]}, "agreement": "The functionals agree on the sign at 300 °C, where they differ by up to 0.55 eV, or 24% of its mean size.", "by_other_methods": {"about": "Enthalpy at 298 K, partly from measurement. The gases and the solid's free atoms are in each method, in Gaussians, with rev-vdW-DF2's vibrations. The atoms condense by their elements' measured enthalpies of sublimation (CRC Handbook, 2000), and a compound forms from its elements in rev-vdW-DF2. It has no spin–orbit coupling, whose lowering of a heavy atom would put deposition further downhill. No rate or simulation uses it. Against the tabulated enthalpies of 12 reductions of gaseous halides and oxides by H₂, the mean absolute error was 0.46 eV (20% of the mean size) in ωB97M-V, 0.55 (23%) in ωB97M(2) and 0.35 (15%) in CCSD(T). So ωB97M-V missed our pass mark (0.5 eV and 15%). On the 26 reactions by which the slabs' methods were checked, the mean absolute error was 0.72 eV (21% of the mean size) in ωB97M-V, 0.85 (25%) in ωB97M(2) and 0.32 (9.4%) in CCSD(T). On the 3 that burn ligands, the mean absolute error was 1.68 eV (2.7% of the mean size) in ωB97M-V, 1.68 (2.7%) in ωB97M(2) and 0.32 (2.1%) in CCSD(T) (on the 1 that gave a value). No scored case had Rh or Ir.", "enthalpy_at_25_°C_eV": {"CCSD(T)": 0.8, "ωB97M-V": 0.66, "ωB97M(2)": 1.24}}}, "doses": [{"dose": "Pt(MeCp)(CH3)3", "sum": "Pt(MeCp)(CH3)3(g) + Si* → PtSi(s) + cyclo[C(CH2)CHCHCHCH](g) + 3/2 C2H4(g) + 2 H2(g)", "steps": [{"step": "Pt(MeCp)(CH3)3(g) → Pt(MeCp)(CH3)3*", "rev-vdW-DF2": [-1.02, 0.0, 3.7, 3.6, 3.6], "r²SCAN+rVV10": [-1.26, 0.0, 3.7, 3.6, 3.6], "optB88-vdW": [-1.12, 0.0, 3.7, 3.6, 3.6], "RPBE": [0.07, 0.07, -3.0, -2.7, -2.4]}, {"step": "Pt(MeCp)(CH3)3* → Pt(MeCp)(CH3)2* + CH3*", "rev-vdW-DF2": [-2.87, 0.6, 6.9, 7.9, 8.7], "r²SCAN+rVV10": [-3.25, 6.4, 7.6, 8.4], "optB88-vdW": [-2.82, 7.5, 8.4, 9.1], "RPBE": [-2.16, 0.7, 5.8, 7.1, 7.9], "bonds_at_the_saddle": "Pt–C 2.33 Å", "log10_prefactor": 13.2}, {"step": "Pt(MeCp)(CH3)2* → Pt(CH3)2* + (MeCp)*", "rev-vdW-DF2": [-0.61, 0.31, 10.0, 10.5, 10.9], "r²SCAN+rVV10": [-0.74, 0.35, 9.6, 10.2, 10.6], "optB88-vdW": [-0.54, 0.33, 9.8, 10.4, 10.8], "RPBE": [-1.12, 0.32, 9.8, 10.4, 10.8], "bonds_at_the_saddle": "Pt–C 2.76 Å", "log10_prefactor": 13.3}, {"step": "(MeCp)* → cyclo[C(CH2)CHCHCHCH]* + H*", "rev-vdW-DF2": [-0.71, 0.9, 4.9, 6.5, 7.5], "r²SCAN+rVV10": [-0.91, 0.95, 4.4, 6.0, 7.2], "optB88-vdW": [-0.75, 0.8, 6.0, 7.3, 8.3], "RPBE": [-0.6, 0.88, 5.1, 6.6, 7.6], "bonds_at_the_saddle": "C–H 1.79 Å", "log10_prefactor": 14.3}, {"step": "cyclo[C(CH2)CHCHCHCH]* → cyclo[C(CH2)CHCHCHCH](g)", "rev-vdW-DF2": [2.81, 2.81, -10.8, -5.7, -2.2], "r²SCAN+rVV10": [3.29, 3.29, -15.8, -9.9, -5.7], "optB88-vdW": [2.76, 2.76, -10.3, -5.3, -1.8], "RPBE": [1.64, 1.64, 1.7, 4.6, 6.6], "log10_prefactor": 19.0}, {"step": "Pt(CH3)2* → Pt(CH3)* + CH3*", "rev-vdW-DF2": [-0.85, 0.0, 12.8, 12.8, 12.8], "r²SCAN+rVV10": [-0.98, 0.0, 13.0, 13.1, 13.1], "optB88-vdW": [-0.86, 0.0, 13.0, 13.1, 13.0], "RPBE": [-0.94, 0.0, 13.0, 13.0, 13.0], "bonds_at_the_saddle": "Pt–C 3.02 Å", "log10_prefactor": 12.8}, {"step": "Pt(CH3)* → Pt* + CH3*", "rev-vdW-DF2": [-0.53, 0.36, 8.0, 8.7, 9.1], "r²SCAN+rVV10": [-0.62, 0.33, 8.4, 9.0, 9.4], "optB88-vdW": [-0.53, 0.32, 8.4, 9.0, 9.4], "RPBE": [-0.22, 0.46, 7.0, 7.8, 8.4], "bonds_at_the_saddle": "Pt–C 2.85 Å", "log10_prefactor": 11.8}, {"step": "CH3* → CH2* + H*", "times": "3", "rev-vdW-DF2": [0.87, 1.88, -6.5, -3.2, -0.9], "r²SCAN+rVV10": [0.83, 2.0, -7.8, -4.3, -1.8], "optB88-vdW": [0.9, 1.95, -7.2, -3.8, -1.4], "RPBE": [1.0, 2.07, -8.6, -4.9, -2.3], "bonds_at_the_saddle": "C–H 1.79 Å", "log10_prefactor": 13.3}, {"step": "2 CH2* → C2H4*", "times": "3/2", "rev-vdW-DF2": [-1.33, 0.98, 4.3, 6.1, 7.3], "r²SCAN+rVV10": [-1.36, 1.03, 3.7, 5.6, 6.9], "optB88-vdW": [-1.36, 0.9, 5.1, 6.7, 7.9], "RPBE": [-1.52, 0.82, 5.9, 7.4, 8.4], "bonds_at_the_saddle": "C–C 2.93 Å", "log10_prefactor": 14.6}, {"step": "C2H4* → C2H4(g)", "times": "3/2", "rev-vdW-DF2": [1.8, 1.8, -1.3, 1.9, 4.1], "r²SCAN+rVV10": [2.14, 2.14, -4.9, -1.1, 1.6], "optB88-vdW": [1.76, 1.76, -0.9, 2.2, 4.4], "RPBE": [1.32, 1.32, 3.8, 6.1, 7.7], "log10_prefactor": 17.7}, {"step": "2 H* → H2*", "times": "2", "rev-vdW-DF2": [1.23, 1.66, -3.5, -0.6, 1.4], "r²SCAN+rVV10": [1.59, 1.9, -6.1, -2.7, -0.3], "optB88-vdW": [1.2, 1.7, -4.0, -1.0, 1.1], "RPBE": [1.2, 1.7, -3.9, -0.9, 1.2], "bonds_at_the_saddle": "H–H 0.98 Å", "log10_prefactor": 14.0}, {"step": "H2* → H2(g)", "times": "2", "rev-vdW-DF2": [0.05, 0.05, 11.8, 11.7, 11.6], "r²SCAN+rVV10": [0.05, 0.05, 11.8, 11.8, 11.7], "optB88-vdW": [0.07, 0.07, 11.6, 11.5, 11.5], "RPBE": [-0.01, 0.0, 12.4, 12.3, 12.1], "log10_prefactor": 12.2}, {"step": "Pt* → Pt(s)", "reaction_energy_eV": {"rev-vdW-DF2": -0.51, "r²SCAN+rVV10": -0.51, "optB88-vdW": -0.49, "RPBE": -0.42}}, {"step": "Pt(s) + Si* → PtSi(s)", "reaction_energy_eV": {"rev-vdW-DF2": -1.54, "r²SCAN+rVV10": -1.6, "optB88-vdW": -1.52, "RPBE": -1.53}}]}, {"dose": "SiH2I2", "sum": "SiH2I2(g) → 2 HI(g) + Si*", "steps": [{"step": "SiH2I2(g) → SiH2I2*", "rev-vdW-DF2": [-0.58, 0.0, 4.7, 4.6, 4.6], "r²SCAN+rVV10": [0.0, 4.7, 4.6, 4.6], "optB88-vdW": [-0.67, 0.0, 4.7, 4.6, 4.6], "RPBE": [0.29, 0.29, -2.8, -2.0, -1.4]}, {"step": "SiH2I2* → SiH2I* + I*", "rev-vdW-DF2": [-1.48, 0.1, 11.9, 12.0, 12.1], "r²SCAN+rVV10": [-1.73, 0.08, 12.0, 12.1, 12.2], "optB88-vdW": [-1.43, 0.15, 11.3, 11.5, 11.7], "RPBE": [-1.57, 0.14, 11.4, 11.6, 11.8], "bonds_at_the_saddle": "Si–I 2.72 Å", "log10_prefactor": 12.8}, {"step": "SiH2I* → SiH2* + I*", "rev-vdW-DF2": [-0.34, 0.21, 10.4, 10.7, 11.0], "r²SCAN+rVV10": [-0.45, 0.31, 9.3, 9.9, 10.3], "optB88-vdW": [-0.3, 0.27, 9.8, 10.2, 10.6], "RPBE": [-0.16, 0.5, 7.3, 8.2, 8.9], "bonds_at_the_saddle": "Si–I 2.94 Å", "log10_prefactor": 12.6}, {"step": "SiH2* → SiH* + H*", "rev-vdW-DF2": [-0.39, 0.61, 7.3, 8.3, 9.0], "r²SCAN+rVV10": [-0.42, 6.9, 8.0, 8.7], "optB88-vdW": [-0.35, 0.68, 6.6, 7.7, 8.5], "RPBE": [-0.4, 0.62, 7.3, 8.3, 9.0], "bonds_at_the_saddle": "Si–H 1.89 Å", "log10_prefactor": 13.7}, {"step": "SiH* → Si* + H*", "rev-vdW-DF2": [-0.32, 0.44, 9.1, 9.8, 10.3], "r²SCAN+rVV10": [-0.53, 0.49, 8.6, 9.4, 9.9], "optB88-vdW": [-0.29, 0.46, 8.8, 9.6, 10.1], "RPBE": [-0.44, 0.46, 8.8, 9.6, 10.1], "bonds_at_the_saddle": "Si–H 1.93 Å", "log10_prefactor": 13.6}, {"step": "H* + I* → HI*", "times": "2", "rev-vdW-DF2": [1.96, 1.96, -7.3, -3.8, -1.3], "r²SCAN+rVV10": [2.3, 2.3, -11.0, -6.8, -3.9], "optB88-vdW": [1.94, 1.95, -7.3, -3.8, -1.3], "RPBE": [2.0, 2.07, -8.5, -4.8, -2.1], "bonds_at_the_saddle": "I–H 1.75 Å", "log10_prefactor": 13.4}, {"step": "HI* → HI(g)", "times": "2", "rev-vdW-DF2": [0.28, 0.28, 11.8, 12.1, 12.4], "r²SCAN+rVV10": [0.31, 0.31, 11.5, 11.9, 12.2], "optB88-vdW": [0.34, 0.34, 11.2, 11.6, 11.9], "RPBE": [-0.12, 0.0, 13.0, 13.1, 13.1], "log10_prefactor": 14.6}]}]}, "competing_reactions": {"fastest_steps_of_each_reactant_and_ligand": {"Pt(MeCp)(CH3)3*": [{"step": "Pt(MeCp)(CH3)3* → Pt(MeCp)(CH3)3(g)", "rev-vdW-DF2": [1.02, 1.02, 8.1, 9.8, 11.0], "r²SCAN+rVV10": [1.26, 1.26, 5.5, 7.7, 9.2], "optB88-vdW": [1.12, 1.12, 7.0, 8.9, 10.2], "RPBE": [-0.07, 0.0, 13.0, 13.1, 13.1], "log10_prefactor": 18.7}, {"step": "Pt(MeCp)(CH3)3* → Pt(MeCp)(CH3)2* + CH3*", "values": "as above"}, {"step": "Pt(MeCp)(CH3)3* → Pt(cyclo[C(CH2)CHCHCHCH])(CH3)3* + H*", "rev-vdW-DF2": [-0.86, 0.85, 5.3, 6.6, 7.5], "r²SCAN+rVV10": [-1.14, 0.82, 5.6, 6.8, 7.7], "optB88-vdW": [-0.8, 0.86, 5.2, 6.5, 7.5], "RPBE": [-0.75, 0.85, 5.3, 6.6, 7.5], "bonds_at_the_saddle": "C–H 1.60 Å", "log10_prefactor": 14.1}], "SiH2I2*": [{"step": "SiH2I2* → SiH2I2(g)", "rev-vdW-DF2": [0.58, 0.58, 11.2, 12.1, 12.7], "r²SCAN+rVV10": [10.5, 11.5, 12.2], "optB88-vdW": [0.67, 0.67, 10.3, 11.3, 12.0], "RPBE": [-0.29, 0.0, 13.0, 13.1, 13.1], "log10_prefactor": 17.2}, {"step": "SiH2I2* → SiH2I* + I*", "values": "as above"}, {"step": "SiH2I2* → SiHI2* + H*", "rev-vdW-DF2": [-1.37, 0.34, 9.9, 10.3, 10.7], "r²SCAN+rVV10": [-1.63, 0.34, 9.8, 10.3, 10.6], "optB88-vdW": [-1.33, 0.46, 8.6, 9.3, 9.8], "RPBE": [-1.51, 0.47, 8.4, 9.1, 9.6], "bonds_at_the_saddle": "Si–H 1.76 Å", "log10_prefactor": 13.3}], "CH3*": [{"step": "CH3* → CH2* + H*", "values": "as above"}, {"step": "CH3* → CH3(g)", "rev-vdW-DF2": [3.03, 3.03, -14.7, -9.3, -5.6], "r²SCAN+rVV10": [3.08, 3.08, -15.2, -9.8, -6.0], "optB88-vdW": [2.99, 2.99, -14.3, -9.0, -5.3], "RPBE": [2.65, 2.65, -10.7, -6.0, -2.8], "log10_prefactor": 17.3}], "(MeCp)*": [{"step": "(MeCp)* → cyclo[C(CH2)CHCHCHCH]* + H*", "values": "as above"}]}, "the_precursor_alone": {"gases_given_off_less_taken_up_per_nm2": {"H2(g)": 1.8, "Pt(MeCp)(CH3)3(g)": -1.1, "C2H4(g)": 0.32, "cyclo[C(CH2)CHCHCHCH](g)": 0.027}, "left_on_each_nm2": {"CH3*": 2.5, "cyclo[C(CH)CCHCHCH]*": 1.0, "H*": 0.15}, "one_of_its_routes": "5 PtSi(s) + Pt(MeCp)(CH3)3(g) → Pt6Si5(s) + cyclo[C(CH)CCHCHCH]* + 3/2 H2(g) + 3 CH3*", "steps": [{"step": "Pt(MeCp)(CH3)3(g) → Pt(MeCp)(CH3)3*", "values": "as above"}, {"step": "Pt(MeCp)(CH3)3* → Pt(MeCp)(CH3)2* + CH3*", "values": "as above"}, {"step": "Pt(MeCp)(CH3)2* → Pt(CH3)2* + (MeCp)*", "values": "as above"}, {"step": "(MeCp)* → cyclo[C(CH2)CHCHCHCH]* + H*", "values": "as above"}, {"step": "cyclo[C(CH2)CHCHCHCH]* → cyclo[C(CH2)CCHCHCH]* + H*", "note": "Its top isn't a converged saddle, but is held where a learned potential's was.", "rev-vdW-DF2": [0.45, 1.58, -1.6, 1.1, 3.0], "r²SCAN+rVV10": [0.41, 1.71, -2.9, 0.0, 2.0], "optB88-vdW": [0.43, 1.59, -1.7, 1.0, 2.9], "RPBE": [0.33, 1.34, 1.0, 3.2, 4.8], "log10_prefactor": 15.0}, {"step": "cyclo[C(CH2)CCHCHCH]* → cyclo[C(CH)CCHCHCH]* + H*", "rev-vdW-DF2": [-0.11, 1.32, 0.6, 2.8, 4.4], "r²SCAN+rVV10": [-0.25, 1.38, -0.1, 2.3, 3.9], "optB88-vdW": [-0.16, 1.34, 0.3, 2.6, 4.2], "RPBE": [-0.44, 1.12, 2.7, 4.5, 5.8], "bonds_at_the_saddle": "C–H 1.53 Å", "log10_prefactor": 14.4}, {"step": "Pt(CH3)2* → Pt(CH3)* + CH3*", "values": "as above"}, {"step": "Pt(CH3)* → Pt* + CH3*", "values": "as above"}, {"step": "2 H* → H2*", "times": "3/2", "values": "as above"}, {"step": "H2* → H2(g)", "times": "3/2", "values": "as above"}, {"step": "Pt* → Pt(s)", "values": "as above"}, {"step": "6 PtSi(s) → Pt6Si5(s) + Si*", "reaction_energy_eV": {"rev-vdW-DF2": 0.8, "r²SCAN+rVV10": 0.7, "optB88-vdW": 0.73, "RPBE": 0.7}}, {"step": "Pt(s) + Si* → PtSi(s)", "values": "as above"}]}, "by_thermodynamics": {"about": "Each reactant's most favourable overall reaction by itself or with the film, whatever its rate, among the calculated solids and this network's gases, by rev-vdW-DF2's free energy at 300 °C.", "Pt(MeCp)(CH3)3": {"reaction": "PtSi(s) + Pt(MeCp)(CH3)3(g) → Pt2Si(s) + 5 C(s) + 4 CH4(g)", "electronic energy, and free energy at 200, 300 and 400 °C with each gas at 1 bar, in eV": {"rev-vdW-DF2": [-5.59, -7.23, -7.54, -7.83], "r²SCAN+rVV10": [-5.88, -7.52, -7.82, -8.11], "optB88-vdW": [-5.68, -7.32, -7.62, -7.92], "RPBE": [-5.17, -6.81, -7.12, -7.41]}, "agreement": "The functionals agree on the sign at 300 °C, where they differ by up to 0.70 eV, or 9% of its mean size."}, "SiH2I2": {"reaction": "SiH2I2(g) → 1/2 Si(s) + 1/2 SiI4(g) + H2(g)", "electronic energy, and free energy at 200, 300 and 400 °C with each gas at 1 bar, in eV": {"rev-vdW-DF2": [-0.11, -0.29, -0.32, -0.35], "r²SCAN+rVV10": [-0.06, -0.24, -0.27, -0.3], "optB88-vdW": [-0.1, -0.27, -0.3, -0.34], "RPBE": [0.06, -0.11, -0.14, -0.17]}, "agreement": "The functionals agree on the sign at 300 °C, where they differ by up to 0.18 eV, or 70% of its mean size."}}, "decomposition_in_the_gas": {"method": "Single points in Gaussian bases in our DFT code, on PBE0-D3(BJ) structures, for the single steps that a search with the learned potential OrbMol-v2 found likeliest. Saddles have transition-state theory's rates, and bonds that break without one a ceiling, from rejoining at every collision. The rates are for 10 Pa of the vapour in 100 Pa of N2, and are forward ones alone, so less is lost where the products rejoin. Surfaces, chains and routes of several steps aren't counted, and can be far faster. Against 5 measured rates of silanes' and aluminium alkyls' eliminations at high pressure, the rates were off by a mean factor of 18.1 in ωB97M-V, 19.8 in PBE0-D3(BJ) and 86.0 in r²SCAN-D4. As free-energy barriers, in ωB97M-V, 8 differences between them of over 0.2 eV (0.68 on average) were 29% off, and 100% had the right sign. So ωB97M-V missed our pass mark (tenfold, with differences under 50% off and 85% right in sign). No transition metal's rate was checked, nor the slowing at low pressure. These rates aren't in the simulation.", "Pt(MeCp)(CH3)3": {"fastest_at_400_°C": "Pt(MeCp)(CH3)3 → Pt(MeCp)(CH3)2 + CH3", "doubts": ["The total lacks Pt(MeCp)(CH3)3 → Pt(MeCp)(CH2)(CH3) + CH4, which has no rate but may be faster."], "log10 of a ceiling on the calculated channels' forward rate per second at 200, 300 and 400 °C": {"ωB97M-V": [-5.0, -0.8, 2.1], "PBE0-D3(BJ)": [-4.4, -0.4, 2.5], "r²SCAN-D4": [-3.2, 0.7, 3.4], "ωB97M(2)": [-6.5, -2.1, 1.0], "CCSD(T)": [-6.0, -1.7, 1.4]}}, "SiH2I2": {"fastest_at_400_°C": "SiH2I2 → SiHI + HI", "log10 of the calculated channels' forward rate per second at 200, 300 and 400 °C": {"ωB97M-V": [-13.2, -8.7, -5.7], "PBE0-D3(BJ)": [-14.2, -9.5, -6.2], "r²SCAN-D4": [-14.1, -9.3, -6.1], "ωB97M(2)": [-13.8, -9.3, -6.1], "CCSD(T)": [-13.5, -9.0, -5.8]}}}}, "simulated_growth": {"about": "Simulated every 25 °C. Growth is the metal's atoms a nm² in the last cycle, and counts from 0.15. It's unlimited, as in chemical vapour deposition, if it's over 30 or if a dose of the precursor by itself still deposits over a quarter as much after 200 to 1,900 s of it, on the shared steps, which lack any traps or routes that this cycle's add. That deposit may then still be changing, by tenfold or more. What one reactant deposits otherwise is named at about that share, and etching is a net loss of the metal. Such rates assume an endless supply of gas. Self-limited growth needn't be saturated, since the cycle may clear the residues that stop a reactant by itself. A window is where growth is self-limited, the metal's share of the deposit is within 9 at.% of the film's, the precursor doesn't go on depositing with its residues, and no foreign solid is named. One is named only if it's favoured at the end of every dose (in unlimited growth, of the precursor's), among the elements and the incomplete set of compounds, nearly all binary, that were calculated. The face also has to hold over one atom a nm² of each of its foreign elements, even if only in whole ligands, so a solid may be favoured within a window too. Of several, the one that gains most for each of its atoms is named, though another may be more stable. All four functionals put every checked deposition from a halide, a carbonyl or RuO4 too far uphill, by about half of its enthalpy's mean size, so a lack of growth, or etching, may be false even where they agree.", "doubt": "Any metal from the precursor by itself grows at this compound face's rates, though it would soon cover the face, so such growth may be false. The precursor's carbon has no sink in the model's main runs, so any that stays shuts the face, and limits the growth by assumption. A lack of deposition by the precursor alone, or a window's upper end, is therefore no sign that it's stable. In the other limit, if its carbon can also become graphite with no barrier, which may be too easy, the precursor alone still stops up to 650 °C in rev-vdW-DF2. Other residues, or fragments that don't reach bare C, can still shut the face, so that is no sign of stability either. Near or below the simulated amounts of Si*, DFT's layers rebuild the face or react, so their saturation is unsure, and a real face may go on reacting.", "rev-vdW-DF2": {"outcomes": {"50 to 175 °C": "no growth of PtSi", "200 to 650 °C": "no growth of PtSi, with solid C favoured"}, "°C": [100, 150, 200, 250, 300, 350], "Pt in a cycle": [0, 0, 0, 0, 0, 0.014], "Si in a cycle": [0, 0, 0, 0, 0, 0.014], "Pt from the precursor alone, with no sink for its carbon": [0, 0, 0, 0, 0, 0.014], "Pt from the precursor alone, if its residues can form solids, and its carbon graphite, with no barrier": [0, 0, 0, 0, 0, 0.014], "C left in broken ligands by its first dose": [6.1, 6.1, 6.1, 6.1, 6.0, 5.9, 6.2], "at_400_°C_where_the_cycles_give_no_growth": {"most_limiting_step": "cyclo[C(CH2)CHCHCHCH]* → cyclo[C(CH2)CHCHCHCH](g), in the dose and purge of Pt(MeCp)(CH3)3. Its barrier on the bare face is 2.81 eV. Made ten times faster both ways, it raises the growth a few cycles later from 0.033 to 0.12, the most of 25 tried that pile up no residue. Over the last 20 of 200 more cycles the mean growth is 0.18 with that haste, and 0.029 without."}}, "r²SCAN+rVV10": {"outcomes": {"50 to 225 °C": "no growth of PtSi", "250 °C": "no growth of PtSi, with solid SiC favoured", "275 to 650 °C": "no growth of PtSi, with solid C favoured"}, "°C": [100, 150, 200, 250, 300, 350], "Pt in a cycle": [0, 0, 0, 0, 0, 0.0054, 0.0057], "Si in a cycle": [0, 0, 0, 0, 0, 0.0054, 0.0057], "Pt from the precursor alone, with no sink for its carbon": [0, 0, 0, 0, 0, 0, 0.011], "Pt from the precursor alone, if its residues can form solids, and its carbon graphite, with no barrier": [0, 0, 0, 0, 0, 0, 0.011], "C left in broken ligands by its first dose": [6.1, 6.1, 6.1, 6.1, 6.1, 6.1, 6.2], "at_400_°C_where_the_cycles_give_no_growth": {"left_on_each_nm2": {"I*": 4.2, "Si*": 2.9, "cyclo[C(CH)CCHCHCH]*": 2.5, "H*": 0.72}, "most_limiting_step": "Pt(MeCp)(CH3)3* → Pt(MeCp)(CH3)2* + CH3*, in the dose and purge of Pt(MeCp)(CH3)3. Its barrier on the bare face is 0.65 eV. Made ten times faster both ways, it raises the growth a few cycles later from 0.0057 to 0.014, the most of 27 tried that pile up no residue. Over the last 20 of 200 more cycles the mean growth is 0.016 with that haste, and 0.0057 without."}}, "optB88-vdW": {"°C": [100, 150, 200, 250, 300, 350], "Pt in a cycle": [0, 0, 0, 0, 0, 0.024], "Si in a cycle": [0, 0, 0, 0, 0, 0.024], "Pt from the precursor alone, with no sink for its carbon": [0, 0, 0, 0, 0], "Pt from the precursor alone, if its residues can form solids, and its carbon graphite, with no barrier": [0, 0, 0, 0, 0], "C left in broken ligands by its first dose": [6.1, 6.1, 6.1, 6.0, 5.8], "at_400_°C_where_the_cycles_give_no_growth": {"most_limiting_step": "Pt(MeCp)(CH3)3* → Pt(MeCp)(CH3)2* + CH3*, in the dose and purge of Pt(MeCp)(CH3)3. Its barrier on the bare face is 0.55 eV. Made ten times faster both ways, it raises the growth a few cycles later from 0.11 to 0.31, the most of 20 tried that pile up no residue. Over the last 20 of 200 more cycles the mean growth is 0.36 with that haste, and 0.11 without."}}, "RPBE": {"outcomes": {"50 to 650 °C": "no growth of PtSi"}, "°C": [100, 150, 200, 250, 300, 350], "Pt in a cycle": [0, 0, 0, 0, 0, 0, 0], "Si in a cycle": [0, 0, 0, 0, 0, 0, 0], "Pt from the precursor alone, with no sink for its carbon": [0, 0, 0, 0, 0, 0, 0], "Pt from the precursor alone, if its residues can form solids, and its carbon graphite, with no barrier": [0, 0, 0, 0, 0, 0, 0], "C left in broken ligands by its first dose": [0, 0, 0, 0, 0, 0, 0], "at_400_°C_where_the_cycles_give_no_growth": {"left_on_each_nm2": {"Si*": 1.7, "I*": 0.75}, "most_limiting_step": "Pt(MeCp)(CH3)3* → Pt(MeCp)(CH3)2* + CH3*, in the dose and purge of Pt(MeCp)(CH3)3. Its barrier on the bare face is 0.70 eV. Made ten times faster both ways, it raises the growth a few cycles later from 1.1e-06 to 8.2e-06, the most of 24 tried that pile up no residue. Over the last 20 of 200 more cycles the mean growth is 8.2e-06 with that haste, and 1.1e-06 without."}}, "rev-vdW-DF2, if every adsorbate crowds every other": {"50 to 250 °C": "no growth of PtSi", "275 to 350 °C": "no growth of PtSi, with solid C favoured", "375 to 650 °C": "no growth of PtSi"}, "rev-vdW-DF2, if a metal atom can join or leave the film with one halogen, as at a kink": {"50 to 175 °C": "no growth of PtSi", "200 to 650 °C": "no growth of PtSi, with solid C favoured"}}, "one_simulated_cycle": {"about": "Only the largest amounts are given.", "doses": [{"dose": "Pt(MeCp)(CH3)3", "gases_given_off_less_taken_up": {"H2(g)": 0.1, "C2H4(g)": 0.042, "cyclo[C(CH2)CHCHCHCH](g)": 0.018}, "left_after_its_purge": {"CH3*": 0.3, "cyclo[C(CH)CCCHCH]*": 0.16, "H*": 0.069}, "change_in_solids": {}}, {"dose": "SiH2I2", "gases_given_off_less_taken_up": {"SiH2I2(g)": -3.8, "SiI2(g)": 3.7, "H2(g)": 3.7, "HI(g)": 0.091, "cyclo[C(CH2)CHCHCHCH](g)": 0.014, "I2(g)": 0.011, "I(g)": 0.011}, "left_after_its_purge": {"cyclo[C(CH)CCCHCH]*": 0.12, "H*": 0.082}}], "atoms_still_piling_up_in_each_cycle": {"Si": 0.025}}, "simulated_window_up_to_400_°C": {"rev-vdW-DF2": "none", "r²SCAN+rVV10": "none", "optB88-vdW": "none", "RPBE": "none", "agreement": "No functional has one.", "rev-vdW-DF2, if every adsorbate crowds every other": "none", "rev-vdW-DF2, if the steps whose tops weren't found have no barrier": "none", "rev-vdW-DF2, if a metal atom can join or leave the film with one halogen, as at a kink": "none"}}